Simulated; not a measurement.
{"formula": "C16H28Mg3N2O24", "space_group": "P-1", "property": "effective masses", "method": {"name": "r²SCAN+rVV10 without spin–orbit coupling or phonons, as the bare bands' conductivity masses, averaged over each edge's carriers at 300 K", "program": "The DFT code and BoltzTraP2 26.3.1"}, "notes": ["A carrier's mass is the harmonic mean over directions.", "The distance to the next band is the least at one k-point, among the states within 0.1 eV of the edge.", "A density-of-states mass gives the effective density of states at 300 K, and can lie under the conductivity mass where a band isn't parabolic.", "Values are capped at 50 mₑ. A heavier mass is only rough, and the interpolation's noise can make it far too light.", "Coordinates of k are in the reciprocal axes of the conventional cell.", "The remaining notes are on the crystal's structure and ground state.", "The gap in r²SCAN+rVV10 is typically 20 to 30% too narrow, by our tests."], "caution": "Some of these results are doubtful; see the notes after them.", "values": {"electron_mass_mₑ": 5.8, "electron_masses_by_direction_mₑ": {"along c": 2.0, "at 4° from the normal to the ac plane": "over 50", "at 12° from the normal to the bc plane": "over 50"}, "electron_density_of_states_mass_mₑ": 9.9, "effective_density_of_conduction_states_at_300_K_per_cm3": 7.8e+20, "conduction_bottom_at": "zone-boundary point k = (0, 0, 0.5)", "distance_to_the_next_conduction_band_eV": 0.08, "hole_mass_mₑ": 23, "hole_masses_by_direction_mₑ": {"at 4° from c": 9.2, "at 13° from the normal to the ac plane": "over 50", "at 6° from the normal to the bc plane": "over 50"}, "hole_density_of_states_mass_mₑ": 13, "effective_density_of_valence_states_at_300_K_per_cm3": 1.1e+21, "valence_top_at": "zone-boundary point k = (0, 0, 0.5)", "distance_to_the_next_valence_band_eV": 0.01}, "structure": {"cell": {"a": 7.123, "b": 8.899, "c": 10.916, "alpha": 74.49, "beta": 74.66, "gamma": 78.29}, "sites": [["N", "2i", 0.2807, 0.3795, 0.3238], ["H", "2i", 0.041, 0.0025, 0.7494], ["H", "2i", 0.0664, 0.7412, 0.7033], ["H", "2i", 0.0886, 0.6865, 0.995], ["H", "2i", 0.0908, 0.8644, 0.5704], ["H", "2i", 0.1093, 0.1566, 0.7581], ["H", "2i", 0.1233, 0.2495, 0.036], ["H", "2i", 0.2401, 0.5396, 0.8403], ["H", "2i", 0.2255, 0.4818, 0.7201], ["H", "2i", 0.2861, 0.6026, 0.5256], ["H", "2i", 0.3419, 0.9578, 0.0557], ["H", "2i", 0.3412, 0.7226, 0.1096], ["H", "2i", 0.355, 0.7921, 0.6929], ["H", "2i", 0.349, 0.9739, 0.6295], ["H", "2i", 0.3962, 0.986, 0.9015], ["Mg", "1a", 0, 0, 0], ["Mg", "2i", 0.294, 0.1367, 0.3227], ["C", "2i", 0.2538, 0.2831, 0.5517], ["C", "2i", 0.2766, 0.4185, 0.434], ["C", "2i", 0.2877, 0.4244, 0.0984], ["C", "2i", 0.2912, 0.5709, 0.4357], ["C", "2i", 0.2998, 0.4862, 0.2116], ["C", "2i", 0.3163, 0.6827, 0.318], ["C", "2i", 0.3224, 0.64, 0.2032], ["C", "2i", 0.3271, 0.8484, 0.3182], ["O", "2i", 0.007, 0.8454, 0.6587], ["O", "2i", 0.0185, 0.2251, 0.0047], ["O", "2i", 0.0221, 0.0764, 0.8043], ["O", "2i", 0.2228, 0.5769, 0.7501], ["O", "2i", 0.2369, 0.3077, 0.6622], ["O", "2i", 0.2514, 0.1514, 0.5286], ["O", "2i", 0.2699, 0.5219, 0.9942], ["O", "2i", 0.2795, 0.8907, 0.4253], ["O", "2i", 0.2894, 0.2773, 0.1213], ["O", "2i", 0.2979, 0.9524, 0.9797], ["O", "2i", 0.3775, 0.9471, 0.2127], ["O", "2i", 0.4087, 0.885, 0.6896]], "relaxed_in": "r²SCAN+rVV10", "starting_structure": "a measured one from the Crystallography Open Database"}, "ground_state": {"method": "r²SCAN+rVV10", "program": "dft", "energy_above_hull_meV_per_atom": 93, "magnetic_order": "none"}, "notes_on_the_results": {"notes": ["Electrons, whose edge lies at the zone-boundary point k = (0, 0, 0.5): 1.98 mₑ along c, 99 at 4° from the normal to the ac plane and 160 at 12° from the normal to the bc plane, with a harmonic mean of 5.75. Their density-of-states mass, with all bands and valleys, is 9.90 mₑ. At the edge's own wavevector, the next band lies 0.35 eV higher. Among the states within 0.1 eV of the edge, that vertical distance falls to about 0.08 eV.", "Holes, whose edge lies at the zone-boundary point k = (0, 0, 0.5): 9.19 mₑ at 4° from c, 58 at 13° from the normal to the ac plane and 180 at 6° from the normal to the bc plane, with a harmonic mean of 22.8. Their density-of-states mass, with all bands and valleys, is 12.7 mₑ. At the edge's own wavevector, the next band lies 0.07 eV lower. Among the states within 0.1 eV of the edge, that vertical distance falls to about 0.01 eV."], "on_the_method": {"known_error": "We have no test on bands as narrow as its electrons' and holes', whose masses depend strongly on the functional, and whose real carriers often hop as small polarons."}}, "run_times": {"this_property": ["r²SCAN+rVV10 single point with band energies, 5 runs (73 atoms, 18 k-points): from 26 s (bands at 46 k-points) to 75 s (bands at 320 k-points) on 16 vCPUs (AMD EPYC), summing to 4.4 min.", "BoltzTraP2, band interpolation and Boltzmann transport (73 atoms, 11 bands, 357 irreducible k-points): 5 s on 4 vCPUs (AMD EPYC).", "Together these used 71 vCPU-minutes."]}}